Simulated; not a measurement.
{"material": "amorphous Si₁O₀.₈N₀.₈ on In₂AsP", "family": "amorphous insulators on silicon, germanium and other cubic channels", "design": {"channel": "In2AsP", "host": "Si", "guest": null, "share": 0.2, "nitrogen": 0.5}, "what": "one periodic stack of amorphous Si₁O₀.₈N₀.₈ and In₂AsP(001), with two interfaces", "formula": "In48As20N60O60P20Si69", "method": "A stack is periodic, with two abrupt interfaces on In₂AsP(001), and has no native oxide, interlayer, hydrogen or fixed charge. Both of the channel's faces end in In. The insulator has just enough extra anions to take the electrons of the faces' cut bonds. The channel is an unstrained, ordered cell of eight atoms, and not a random alloy. The insulator was melted and quenched between the faces by the learned potential PET-MAD, with every mass set to 25 u, under restraints that keep the channel whole, its back bonds free of anions, the anions apart and the film unpolarised. Then r²SCAN relaxed it for up to about eight steps at one k-point, with the channel's inner planes held, and lined up the two sides by the potentials at their atoms. The insulator's edges are medians over 5 cells of the glass alone, which PET-MAD quenched and r²SCAN relaxed. They are from PBE0 with 1/ε∞ of exact exchange, in one snapshot of PET-MAD's zero-point and 300 K vibrations. The channel's edges are HSE06's at r²SCAN's lattice, with the valence edge raised as spin–orbit coupling raises r²SCAN's. The code is our DFT code, but for the channel's lattice and spin–orbit shift and the glass's ε∞, which are VASP's.", "check_against_measurements": {"summary": "This method failed its check, against internal photoemission from one group on 12 channels and photoemission from seven groups on silicon. Between channels, a change in the insulator's conduction edge over the channel's valence edge was 0.68 eV off (root mean square), where 0.5 was allowed and predicting no change gives 0.70. A change of insulator was 0.69 eV off for electrons, against 0.64, and 0.87 for holes, against 0.92. Without silica, both were about twice as far off as predicting no change. Against internal photoemission, the conduction edges of insulators other than silica lay 0.5 eV too low on silicon, on average, and 0.5 eV too high on germanium. Barriers for holes were 0.7 eV too high on average, and Al₂O₃'s and HfO₂'s on silicon 0.9 to 2.3 eV too high. Nine of the alloy channels weren't compared, SiGe among them. The channel's gap, which the barrier for electrons subtracts, is unchecked, as are the density, the permittivity and the bonds.", "properties": {}}, "caveats": ["The potential feels no long-range field, and it sets where the ions near the interface end up, and so the interface's dipole. Melting eight pairs again in r²SCAN moved their mean barriers by up to 0.7 eV, and the standard errors leave that out.", "A stack has a gap if r²SCAN gives it over 0.3 eV at its one k-point. The others are averaged in, and the mean is unsound if they are the majority.", "By our own rule, a cell is partly crystallised if its cations' strongest Bragg peak is over half a perfect crystal's. Glassy ones have 0.15 to 0.4 of it, and some lie between.", "The hybrid's gaps of these glasses can miss those of real films by about 2 eV either way. Silica's is 9.9 eV against a measured 8.9 (Afanas'ev and Stesmans, 2000)."], "this_stack": {"electron_barrier_ev": 3.681, "hole_barrier_ev": 2.003, "r2scan_gap_at_one_k_point_ev": 0.348}, "mean_of_all_stacks": {"electron_barrier_ev": 3.92, "hole_barrier_ev": 1.765, "percent_with_a_gap": 50.0}, "partly_crystallised": false, "strongest_bragg_peak_of_the_cations": 0.166, "mean_atom_of_the_channel_faces": {"bonds_to_insulator_anions": 2.188, "bonds_to_insulator_cations": 0.25, "bonds_along_the_face": 0.0, "share_with_under_four_bonds": 0.188}, "largest_force_left_ev_angstrom": 0.067, "quench_ps": 13.8, "structure_from_learned_potential": {"lattice_angstrom": [[12.012, 0.0, 0.0], [0.0, 12.012, 0.0], [0.0, 0.0, 33.424]], "sites_fractional": [["In", 0.0316, 0.0446, 0.4389], ["In", 0.297, 0.2788, 0.4352], ["In", 0.0327, 0.51, 0.4457], ["In", 0.2903, 0.7918, 0.4388], ["In", 0.557, 0.036, 0.4511], ["In", 0.7174, 0.2722, 0.4425], ["In", 0.4775, 0.5456, 0.4682], ["In", 0.6933, 0.7308, 0.4487], ["P", 0.1359, 0.379, 0.3999], ["As", 0.4075, 0.1244, 0.4007], ["P", 0.1296, 0.8862, 0.4043], ["As", 0.3896, 0.6353, 0.4011], ["P", 0.6143, 0.4137, 0.4057], ["As", 0.8736, 0.1496, 0.4035], ["P", 0.6399, 0.889, 0.4016], ["As", 0.873, 0.633, 0.4118], ["In", 0.0125, 0.259, 0.357], ["In", 0.2578, 0.0099, 0.3582], ["In", 0.0032, 0.7523, 0.3608], ["In", 0.2547, 0.5113, 0.3584], ["In", 0.5189, 0.2662, 0.3578], ["In", 0.7589, 0.0106, 0.3573], ["In", 0.5143, 0.7618, 0.3576], ["In", 0.7539, 0.5085, 0.3597], ["P", 0.125, 0.125, 0.3144], ["As", 0.375, 0.375, 0.3144], ["P", 0.125, 0.625, 0.3144], ["As", 0.375, 0.875, 0.3144], ["P", 0.625, 0.125, 0.3144], ["As", 0.875, 0.375, 0.3144], ["P", 0.625, 0.625, 0.3144], ["As", 0.875, 0.875, 0.3144], ["In", 0.004, 0.0, 0.2695], ["In", 0.246, 0.25, 0.2695], ["In", 0.004, 0.5, 0.2695], ["In", 0.246, 0.75, 0.2695], ["In", 0.504, 0.0, 0.2695], ["In", 0.746, 0.25, 0.2695], ["In", 0.504, 0.5, 0.2695], ["In", 0.746, 0.75, 0.2695], ["P", 0.125, 0.375, 0.2246], ["As", 0.375, 0.125, 0.2246], ["P", 0.125, 0.875, 0.2246], ["As", 0.375, 0.625, 0.2246], ["P", 0.625, 0.375, 0.2246], ["As", 0.875, 0.125, 0.2246], ["P", 0.625, 0.875, 0.2246], ["As", 0.875, 0.625, 0.2246], ["In", 0.004, 0.25, 0.1797], ["In", 0.246, 0.0, 0.1797], ["In", 0.004, 0.75, 0.1797], ["In", 0.246, 0.5, 0.1797], ["In", 0.504, 0.25, 0.1797], ["In", 0.746, 0.0, 0.1797], ["In", 0.504, 0.75, 0.1797], ["In", 0.746, 0.5, 0.1797], ["P", 0.125, 0.125, 0.1348], ["As", 0.375, 0.375, 0.1348], ["P", 0.125, 0.625, 0.1348], ["As", 0.375, 0.875, 0.1348], ["P", 0.625, 0.125, 0.1348], ["As", 0.875, 0.375, 0.1348], ["P", 0.625, 0.625, 0.1348], ["As", 0.875, 0.875, 0.1348], ["In", 0.0215, 0.9846, 0.092], ["In", 0.2537, 0.2481, 0.0876], ["In", 0.0234, 0.4858, 0.089], ["In", 0.2632, 0.7301, 0.0909], ["In", 0.5099, 0.9926, 0.0879], ["In", 0.7514, 0.243, 0.0931], ["In", 0.4986, 0.5052, 0.088], ["In", 0.7527, 0.74, 0.0923], ["P", 0.1317, 0.362, 0.0393], ["As", 0.3953, 0.1333, 0.0423], ["P", 0.1479, 0.86, 0.0465], ["As", 0.3594, 0.6022, 0.0383], ["P", 0.6378, 0.3726, 0.0478], ["As", 0.8805, 0.1056, 0.0521], ["P", 0.6263, 0.8443, 0.0458], ["As", 0.8975, 0.6315, 0.048], ["In", 0.998, 0.214, 0.001], ["In", 0.2717, 0.9906, 0.0033], ["In", 0.9954, 0.7785, 0.002], ["In", 0.1734, 0.497, 0.9769], ["In", 0.5794, 0.2243, 0.9988], ["In", 0.7533, 0.9806, 0.0097], ["In", 0.4826, 0.7446, 0.9991], ["In", 0.8032, 0.4633, 0.0149], ["Si", 0.4972, 0.8252, 0.4978], ["O", 0.1284, 0.9663, 0.7629], ["O", 0.2478, 0.5724, 0.872], ["N", 0.3045, 0.1317, 0.6628], ["Si", 0.6763, 0.8163, 0.7244], ["Si", 0.3507, 0.4994, 0.7345], ["Si", 0.3638, 0.2595, 0.7652], ["N", 0.0975, 0.2105, 0.6731], ["N", 0.8494, 0.5912, 0.5473], ["N", 0.9379, 0.1217, 0.9458], ["N", 0.1796, 0.3523, 0.8633], ["N", 0.9614, 0.1916, 0.5913], ["Si", 0.5359, 0.9775, 0.8671], ["O", 0.16, 0.1337, 0.4614], ["O", 0.2693, 0.3873, 0.9439], ["Si", 0.7606, 0.481, 0.557], ["N", 0.7953, 0.4881, 0.9442], ["Si", 0.6189, 0.1599, 0.5813], ["Si", 0.1925, 0.6383, 0.5101], ["Si", 0.8466, 0.8455, 0.8293], ["Si", 0.9787, 0.2102, 0.91], ["N", 0.6708, 0.2678, 0.7001], ["O", 0.145, 0.7487, 0.7755], ["Si", 0.5609, 0.5877, 0.7085], ["O", 0.0773, 0.6754, 0.5308], ["Si", 0.0104, 0.5978, 0.8928], ["Si", 0.8933, 0.7047, 0.7489], ["N", 0.0295, 0.4732, 0.6563], ["N", 0.6718, 0.1507, 0.4826], ["N", 0.5283, 0.8425, 0.8804], ["O", 0.9797, 0.4507, 0.4988], ["Si", 0.0727, 0.1762, 0.6228], ["Si", 0.443, 0.7452, 0.6226], ["Si", 0.4069, 0.4343, 0.6543], ["N", 0.0287, 0.518, 0.9349], ["O", 0.5443, 0.6585, 0.6221], ["O", 0.3787, 0.5011, 0.6128], ["Si", 0.0555, 0.8502, 0.8803], ["N", 0.3728, 0.4131, 0.466], ["Si", 0.4321, 0.8023, 0.917], ["N", 0.1771, 0.2689, 0.6098], ["N", 0.6606, 0.6451, 0.9002], ["Si", 0.6861, 0.9302, 0.5412], ["Si", 0.7715, 0.1359, 0.5186], ["N", 0.897, 0.2096, 0.711], ["O", 0.7671, 0.6727, 0.6145], ["O", 0.1732, 0.6001, 0.4653], ["O", 0.8071, 0.7788, 0.7209], ["Si", 0.6611, 0.7799, 0.8794], ["O", 0.5826, 0.7074, 0.7299], ["N", 0.0894, 0.9088, 0.8349], ["N", 0.9243, 0.3648, 0.9883], ["Si", 0.368, 0.3483, 0.5107], ["N", 0.3962, 0.9394, 0.6993], ["N", 0.1387, 0.0538, 0.6062], ["N", 0.9767, 0.1307, 0.8638], ["Si", 0.5681, 0.2312, 0.6665], ["N", 0.8158, 0.9975, 0.8166], ["O", 0.627, 0.4893, 0.7426], ["Si", 0.5163, 0.9148, 0.6711], ["O", 0.4427, 0.1308, 0.9434], ["N", 0.6716, 0.5669, 0.6778], ["Si", 0.3029, 0.8055, 0.5516], ["Si", 0.0748, 0.5345, 0.6173], ["N", 0.1066, 0.665, 0.6126], ["O", 0.2003, 0.7764, 0.7047], ["O", 0.6143, 0.901, 0.4999], ["N", 0.5296, 0.2488, 0.8793], ["O", 0.7222, 0.8617, 0.916], ["N", 0.9343, 0.8003, 0.7882], ["O", 0.2289, 0.0347, 0.5284], ["Si", 0.2448, 0.2362, 0.8438], ["Si", 0.8531, 0.8365, 0.9244], ["O", 0.2338, 0.6415, 0.9513], ["Si", 0.1572, 0.3342, 0.5663], ["Si", 0.7886, 0.6122, 0.9179], ["N", 0.9351, 0.8992, 0.9608], ["N", 0.5052, 0.1421, 0.7015], ["O", 0.8441, 0.7114, 0.946], ["Si", 0.3743, 0.0839, 0.7052], ["O", 0.5471, 0.2713, 0.5668], ["Si", 0.5591, 0.3882, 0.8656], ["O", 0.6033, 0.0494, 0.9068], ["Si", 0.8256, 0.7164, 0.5731], ["O", 0.583, 0.4785, 0.95], ["N", 0.6104, 0.0545, 0.9886], ["N", 0.8631, 0.3894, 0.5666], ["N", 0.5917, 0.0221, 0.5655], ["N", 0.5055, 0.292, 0.7595], ["O", 0.177, 0.4703, 0.7998], ["O", 0.3662, 0.0386, 0.5929], ["O", 0.8024, 0.292, 0.6386], ["Si", 0.6868, 0.0024, 0.7916], ["O", 0.4402, 0.5161, 0.7717], ["O", 0.3443, 0.2673, 0.8133], ["Si", 0.1789, 0.0913, 0.7722], ["Si", 0.5781, 0.4028, 0.5573], ["Si", 0.1706, 0.436, 0.7534], ["N", 0.0981, 0.9745, 0.9041], ["N", 0.1814, 0.118, 0.8247], ["Si", 0.9862, 0.4871, 0.7027], ["Si", 0.4205, 0.163, 0.8957], ["N", 0.5538, 0.6962, 0.4867], ["O", 0.25, 0.9079, 0.6445], ["Si", 0.8493, 0.0929, 0.8504], ["O", 0.7904, 0.0018, 0.5265], ["Si", 0.1368, 0.9883, 0.5605], ["N", 0.7245, 0.7878, 0.836], ["O", 0.1022, 0.2463, 0.9272], ["Si", 0.8431, 0.2704, 0.5935], ["Si", 0.5426, 0.577, 0.9182], ["N", 0.427, 0.872, 0.5411], ["Si", 0.0965, 0.0397, 0.8562], ["N", 0.437, 0.9023, 0.9559], ["Si", 0.2273, 0.2562, 0.6567], ["O", 0.8054, 0.5988, 0.7544], ["Si", 0.7534, 0.5219, 0.7188], ["N", 0.0058, 0.6327, 0.7259], ["Si", 0.8115, 0.2947, 0.6889], ["O", 0.7313, 0.8097, 0.5569], ["Si", 0.2138, 0.3108, 0.9115], ["Si", 0.52, 0.0188, 0.954], ["N", 0.0559, 0.3874, 0.7314], ["O", 0.4293, 0.8857, 0.4613], ["O", 0.5922, 0.0105, 0.826], ["Si", 0.073, 0.8573, 0.7883], ["Si", 0.144, 0.6788, 0.7332], ["O", 0.1182, 0.0438, 0.9821], ["N", 0.6541, 0.4867, 0.5918], ["O", 0.6838, 0.3985, 0.8843], ["Si", 0.2988, 0.8383, 0.6817], ["Si", 0.3485, 0.4887, 0.5653], ["O", 0.9414, 0.7862, 0.576], ["N", 0.4396, 0.5215, 0.6944], ["Si", 0.9963, 0.1603, 0.5421], ["Si", 0.0278, 0.2439, 0.7173], ["Si", 0.6486, 0.19, 0.9021], ["N", 0.6398, 0.8852, 0.6839], ["Si", 0.686, 0.3995, 0.9333], ["O", 0.5854, 0.4132, 0.8191], ["Si", 0.9592, 0.478, 0.5448], ["Si", 0.9279, 0.4216, 0.9428], ["O", 0.8786, 0.611, 0.8822], ["O", 0.5024, 0.3401, 0.6488], ["O", 0.3831, 0.7388, 0.6665], ["N", 0.1145, 0.2332, 0.5319], ["Si", 0.2279, 0.6746, 0.9048], ["N", 0.471, 0.6813, 0.9391], ["N", 0.0918, 0.7198, 0.895], ["N", 0.2243, 0.5617, 0.7326], ["O", 0.8978, 0.1821, 0.5088], ["N", 0.4633, 0.4573, 0.5365], ["O", 0.3505, 0.7265, 0.5881], ["N", 0.2837, 0.3723, 0.551], ["O", 0.0441, 0.533, 0.8523], ["O", 0.5999, 0.153, 0.6291], ["O", 0.6672, 0.1181, 0.7665], ["Si", 0.4693, 0.9583, 0.5797], ["N", 0.2927, 0.207, 0.891], ["Si", 0.2156, 0.1551, 0.5059], ["O", 0.0949, 0.1823, 0.7543], ["N", 0.2953, 0.3679, 0.7438], ["O", 0.2763, 0.7515, 0.5056], ["Si", 0.0729, 0.7435, 0.5748], ["O", 0.3103, 0.7813, 0.8963], ["O", 0.7533, 0.1648, 0.8713], ["Si", 0.0262, 0.011, 0.948], ["N", 0.8476, 0.4342, 0.703], ["N", 0.0773, 0.4557, 0.573], ["O", 0.4875, 0.4937, 0.883], ["O", 0.2732, 0.5811, 0.5428], ["N", 0.3136, 0.127, 0.7503], ["Si", 0.5397, 0.4237, 0.7749], ["Si", 0.6629, 0.5933, 0.6271], ["O", 0.668, 0.8965, 0.7638], ["N", 0.3381, 0.2156, 0.4967], ["O", 0.678, 0.4208, 0.523], ["Si", 0.5971, 0.1986, 0.737], ["Si", 0.2673, 0.0338, 0.6275], ["O", 0.0201, 0.0251, 0.5385], ["N", 0.7478, 0.1915, 0.5658], ["N", 0.6761, 0.2623, 0.9449], ["N", 0.9127, 0.8529, 0.8776], ["O", 0.9143, 0.3282, 0.906], ["N", 0.4901, 0.8802, 0.6218], ["O", 0.4198, 0.0437, 0.8711], ["Si", 0.1673, 0.4845, 0.847], ["O", 0.2948, 0.3692, 0.6666], ["N", 0.1701, 0.851, 0.5647]]}, "structure_after_r2scan": {"lattice_angstrom": [[12.012, 0.0, 0.0], [0.0, 12.012, 0.0], [0.0, 0.0, 33.424]], "sites_fractional": [["In", 0.0176, 0.037, 0.4399], ["In", 0.2837, 0.2782, 0.4381], ["In", 0.0091, 0.5064, 0.4473], ["In", 0.2733, 0.7854, 0.4395], ["In", 0.5372, 0.0359, 0.4523], ["In", 0.708, 0.2679, 0.4429], ["In", 0.4544, 0.5489, 0.4773], ["In", 0.6708, 0.7304, 0.4523], ["P", 0.1243, 0.38, 0.402], ["As", 0.3937, 0.1267, 0.4016], ["P", 0.119, 0.8839, 0.4034], ["As", 0.3824, 0.6302, 0.404], ["P", 0.6051, 0.409, 0.4055], ["As", 0.8643, 0.1462, 0.4042], ["P", 0.6275, 0.8888, 0.4039], ["As", 0.856, 0.6333, 0.4124], ["In", 0.0076, 0.2547, 0.3581], ["In", 0.2523, 0.0062, 0.3588], ["In", 0.9951, 0.7457, 0.3613], ["In", 0.2496, 0.5074, 0.3599], ["In", 0.5147, 0.2615, 0.3585], ["In", 0.7525, 0.0043, 0.3585], ["In", 0.5076, 0.756, 0.3591], ["In", 0.7472, 0.5021, 0.3603], ["P", 0.125, 0.125, 0.3144], ["As", 0.375, 0.375, 0.3144], ["P", 0.125, 0.625, 0.3144], ["As", 0.375, 0.875, 0.3144], ["P", 0.625, 0.125, 0.3144], ["As", 0.875, 0.375, 0.3144], ["P", 0.625, 0.625, 0.3144], ["As", 0.875, 0.875, 0.3144], ["In", 0.004, 0.0, 0.2695], ["In", 0.246, 0.25, 0.2695], ["In", 0.004, 0.5, 0.2695], ["In", 0.246, 0.75, 0.2695], ["In", 0.504, 0.0, 0.2695], ["In", 0.746, 0.25, 0.2695], ["In", 0.504, 0.5, 0.2695], ["In", 0.746, 0.75, 0.2695], ["P", 0.125, 0.375, 0.2246], ["As", 0.375, 0.125, 0.2246], ["P", 0.125, 0.875, 0.2246], ["As", 0.375, 0.625, 0.2246], ["P", 0.625, 0.375, 0.2246], ["As", 0.875, 0.125, 0.2246], ["P", 0.625, 0.875, 0.2246], ["As", 0.875, 0.625, 0.2246], ["In", 0.004, 0.25, 0.1797], ["In", 0.246, 0.0, 0.1797], ["In", 0.004, 0.75, 0.1797], ["In", 0.246, 0.5, 0.1797], ["In", 0.504, 0.25, 0.1797], ["In", 0.746, 0.0, 0.1797], ["In", 0.504, 0.75, 0.1797], ["In", 0.746, 0.5, 0.1797], ["P", 0.125, 0.125, 0.1348], ["As", 0.375, 0.375, 0.1348], ["P", 0.125, 0.625, 0.1348], ["As", 0.375, 0.875, 0.1348], ["P", 0.625, 0.125, 0.1348], ["As", 0.875, 0.375, 0.1348], ["P", 0.625, 0.625, 0.1348], ["As", 0.875, 0.875, 0.1348], ["In", 0.0153, 0.9884, 0.0899], ["In", 0.2484, 0.2512, 0.0888], ["In", 0.0144, 0.4921, 0.0898], ["In", 0.2593, 0.7333, 0.0897], ["In", 0.5079, 0.9933, 0.0866], ["In", 0.7491, 0.2447, 0.0929], ["In", 0.4961, 0.5083, 0.0887], ["In", 0.7477, 0.7456, 0.0899], ["P", 0.1179, 0.3598, 0.0431], ["As", 0.3757, 0.1268, 0.0432], ["P", 0.1355, 0.8581, 0.0446], ["As", 0.3506, 0.5948, 0.0398], ["P", 0.6292, 0.3704, 0.0486], ["As", 0.8637, 0.1015, 0.0511], ["P", 0.6259, 0.8536, 0.0419], ["As", 0.8944, 0.6332, 0.0449], ["In", 0.9816, 0.2175, 0.0025], ["In", 0.2509, 0.9873, 0.9999], ["In", 0.0079, 0.7585, 0.9929], ["In", 0.0955, 0.4831, 0.9782], ["In", 0.5489, 0.2201, 0.0029], ["In", 0.747, 0.9913, 0.9982], ["In", 0.4696, 0.7454, 0.0039], ["In", 0.7898, 0.4664, 0.015], ["Si", 0.4691, 0.8305, 0.5006], ["O", 0.0811, 0.9727, 0.7644], ["O", 0.1927, 0.5701, 0.8813], ["N", 0.2618, 0.135, 0.6654], ["Si", 0.6327, 0.8197, 0.7262], ["Si", 0.3085, 0.505, 0.7365], ["Si", 0.3206, 0.2645, 0.7675], ["N", 0.0551, 0.2184, 0.6747], ["N", 0.814, 0.5956, 0.5503], ["N", 0.893, 0.112, 0.9496], ["N", 0.127, 0.3538, 0.8658], ["N", 0.9248, 0.1954, 0.5924], ["Si", 0.4856, 0.9742, 0.8692], ["O", 0.1366, 0.1364, 0.4625], ["O", 0.2092, 0.3876, 0.9472], ["Si", 0.7247, 0.4864, 0.5599], ["N", 0.7546, 0.4821, 0.9456], ["Si", 0.5813, 0.1659, 0.5837], ["Si", 0.1586, 0.6448, 0.5114], ["Si", 0.7964, 0.8471, 0.8313], ["Si", 0.9287, 0.1995, 0.9124], ["N", 0.6304, 0.2711, 0.7026], ["O", 0.099, 0.7554, 0.7766], ["Si", 0.519, 0.5923, 0.7107], ["O", 0.0423, 0.6824, 0.5312], ["Si", 0.9581, 0.5998, 0.8874], ["Si", 0.849, 0.7077, 0.7506], ["N", 0.991, 0.4791, 0.6587], ["N", 0.6463, 0.1533, 0.4829], ["N", 0.4798, 0.8407, 0.8857], ["O", 0.9438, 0.4546, 0.4999], ["Si", 0.0346, 0.18, 0.6243], ["Si", 0.4059, 0.7502, 0.6245], ["Si", 0.3657, 0.439, 0.6567], ["N", 0.982, 0.5126, 0.9263], ["O", 0.5063, 0.6622, 0.6244], ["O", 0.3345, 0.5075, 0.616], ["Si", 0.0074, 0.8538, 0.8803], ["N", 0.3603, 0.4113, 0.4696], ["Si", 0.3851, 0.8002, 0.9232], ["N", 0.1406, 0.2718, 0.6114], ["N", 0.6133, 0.6442, 0.9052], ["Si", 0.6526, 0.9364, 0.5449], ["Si", 0.7379, 0.1402, 0.5213], ["N", 0.8558, 0.2165, 0.7152], ["O", 0.7309, 0.6779, 0.6175], ["O", 0.1454, 0.6019, 0.4668], ["O", 0.7629, 0.7804, 0.7226], ["Si", 0.614, 0.7793, 0.8842], ["O", 0.5386, 0.7118, 0.7319], ["N", 0.0434, 0.9121, 0.8356], ["N", 0.9202, 0.3765, 0.9858], ["Si", 0.3376, 0.3515, 0.5147], ["N", 0.3549, 0.9445, 0.7016], ["N", 0.1003, 0.0574, 0.6077], ["N", 0.9292, 0.1266, 0.8658], ["Si", 0.5271, 0.2372, 0.6687], ["N", 0.7651, 0.9965, 0.8186], ["O", 0.585, 0.4926, 0.7453], ["Si", 0.4752, 0.9181, 0.6735], ["O", 0.4003, 0.1286, 0.9456], ["N", 0.6309, 0.5717, 0.6807], ["Si", 0.269, 0.8111, 0.5528], ["Si", 0.0351, 0.5386, 0.6191], ["N", 0.071, 0.6675, 0.6136], ["O", 0.1606, 0.7801, 0.7063], ["O", 0.5839, 0.9088, 0.5028], ["N", 0.4829, 0.2485, 0.8814], ["O", 0.6808, 0.8574, 0.9215], ["N", 0.8871, 0.803, 0.7902], ["O", 0.195, 0.0385, 0.5305], ["Si", 0.1978, 0.2403, 0.8457], ["Si", 0.814, 0.8306, 0.9262], ["O", 0.1447, 0.6547, 0.9603], ["Si", 0.1211, 0.3375, 0.5679], ["Si", 0.7441, 0.6069, 0.9184], ["N", 0.9044, 0.8896, 0.9619], ["N", 0.4617, 0.15, 0.7037], ["O", 0.8078, 0.703, 0.9451], ["Si", 0.3324, 0.0888, 0.7074], ["O", 0.5102, 0.2778, 0.5687], ["Si", 0.5103, 0.3895, 0.8685], ["O", 0.5577, 0.0478, 0.9077], ["Si", 0.7901, 0.7211, 0.5759], ["O", 0.5407, 0.4776, 0.9544], ["N", 0.5842, 0.0515, 0.9879], ["N", 0.8264, 0.3932, 0.5684], ["N", 0.5558, 0.028, 0.5683], ["N", 0.463, 0.2967, 0.7628], ["O", 0.1495, 0.4719, 0.8034], ["O", 0.3292, 0.0426, 0.5954], ["O", 0.7661, 0.2946, 0.6408], ["Si", 0.6367, 0.0023, 0.7936], ["O", 0.3977, 0.5227, 0.7737], ["O", 0.2969, 0.2731, 0.8156], ["Si", 0.1361, 0.0961, 0.7738], ["Si", 0.5419, 0.4102, 0.5613], ["Si", 0.1304, 0.4416, 0.7566], ["N", 0.0563, 0.9743, 0.9047], ["N", 0.1361, 0.1214, 0.8266], ["Si", 0.9453, 0.4926, 0.7048], ["Si", 0.3738, 0.1626, 0.8982], ["N", 0.5294, 0.7016, 0.4911], ["O", 0.2108, 0.9113, 0.646], ["Si", 0.8017, 0.0928, 0.8512], ["O", 0.7575, 0.0073, 0.5307], ["Si", 0.1011, 0.9922, 0.5619], ["N", 0.6757, 0.7896, 0.8408], ["O", 0.0531, 0.2381, 0.9285], ["Si", 0.8066, 0.2744, 0.5955], ["Si", 0.4957, 0.5753, 0.923], ["N", 0.3936, 0.8775, 0.5427], ["Si", 0.052, 0.0414, 0.8572], ["N", 0.3965, 0.9057, 0.9604], ["Si", 0.1867, 0.2605, 0.6587], ["O", 0.7624, 0.6017, 0.7574], ["Si", 0.7119, 0.5253, 0.7213], ["N", 0.9626, 0.6376, 0.7277], ["Si", 0.7717, 0.2989, 0.6912], ["O", 0.6959, 0.8152, 0.5602], ["Si", 0.1621, 0.3099, 0.9134], ["Si", 0.4853, 0.0206, 0.9555], ["N", 0.0146, 0.3943, 0.7346], ["O", 0.4049, 0.8857, 0.4624], ["O", 0.5403, 0.005, 0.8277], ["Si", 0.0251, 0.8627, 0.789], ["Si", 0.1008, 0.6841, 0.7346], ["O", 0.0868, 0.0434, 0.9821], ["N", 0.6201, 0.4909, 0.5955], ["O", 0.635, 0.3998, 0.8873], ["Si", 0.2591, 0.8428, 0.6834], ["Si", 0.3089, 0.4952, 0.5683], ["O", 0.9066, 0.7899, 0.5781], ["N", 0.3979, 0.5263, 0.6966], ["Si", 0.9623, 0.1643, 0.5434], ["Si", 0.9869, 0.251, 0.7194], ["Si", 0.6024, 0.1903, 0.9033], ["N", 0.599, 0.8932, 0.6868], ["Si", 0.6403, 0.3977, 0.9363], ["O", 0.5364, 0.421, 0.8226], ["Si", 0.9228, 0.4807, 0.5461], ["Si", 0.8864, 0.4175, 0.9388], ["O", 0.8246, 0.6049, 0.8795], ["O", 0.4633, 0.3472, 0.6506], ["O", 0.3463, 0.7452, 0.6685], ["N", 0.0809, 0.2364, 0.5332], ["Si", 0.1672, 0.6768, 0.9115], ["N", 0.4234, 0.6786, 0.945], ["N", 0.0379, 0.7224, 0.8951], ["N", 0.182, 0.5677, 0.7356], ["O", 0.8626, 0.1892, 0.5111], ["N", 0.4268, 0.4662, 0.5416], ["O", 0.3154, 0.7313, 0.5894], ["N", 0.2475, 0.3778, 0.553], ["O", 0.0007, 0.546, 0.8461], ["O", 0.56, 0.16, 0.6312], ["O", 0.618, 0.119, 0.7692], ["Si", 0.4332, 0.9634, 0.5821], ["N", 0.2474, 0.2113, 0.8931], ["Si", 0.1844, 0.1589, 0.5079], ["O", 0.0554, 0.19, 0.7563], ["N", 0.2542, 0.3734, 0.7458], ["O", 0.2437, 0.7564, 0.5068], ["Si", 0.0378, 0.7473, 0.576], ["O", 0.2577, 0.7781, 0.9065], ["O", 0.7062, 0.1651, 0.8723], ["Si", 0.9901, 0.0068, 0.9497], ["N", 0.8068, 0.4391, 0.7051], ["N", 0.04, 0.4587, 0.5749], ["O", 0.4387, 0.4921, 0.8882], ["O", 0.236, 0.5867, 0.5447], ["N", 0.2717, 0.1309, 0.7529], ["Si", 0.4958, 0.4292, 0.7776], ["Si", 0.626, 0.5991, 0.63], ["O", 0.6223, 0.8943, 0.7668], ["N", 0.308, 0.2195, 0.5004], ["O", 0.6389, 0.4304, 0.526], ["Si", 0.5539, 0.2036, 0.7392], ["Si", 0.2284, 0.0378, 0.6294], ["O", 0.9858, 0.0293, 0.539], ["N", 0.7104, 0.1966, 0.5681], ["N", 0.6315, 0.2603, 0.9466], ["N", 0.8652, 0.8558, 0.8788], ["O", 0.8616, 0.3153, 0.9071], ["N", 0.4527, 0.8847, 0.624], ["O", 0.3712, 0.043, 0.8737], ["Si", 0.1211, 0.4871, 0.8497], ["O", 0.2556, 0.3717, 0.6693], ["N", 0.1355, 0.8551, 0.566]]}, "definitions": "The barrier for holes is the channel's valence edge less the insulator's, and that for electrons is the insulator's conduction edge less the channel's. By our own rule, the glass's valence edge passes over one filled level for every 20 anions, which in oxides usually puts it 0.2 to 0.7 eV under the highest, and with nitrogen can put it further. Its conduction edge passes over up to as many empty levels that are spread over fewer than ten atoms.", "run_times": ["r²SCAN and HSE06 on the channel's crystal in our DFT code (8 atoms): 118 s on 16 vCPUs (AMD EPYC).", "melt, quench and vibrations of the glass with PET-MAD, 6 runs (125 atoms): 1,807 to 3,124 s each on 4 vCPUs (AMD EPYC).", "r²SCAN relaxation of the glass in our DFT code, 5 runs (125 atoms): 89 to 434 s each on 16 vCPUs (AMD EPYC).", "levels of the glass in our DFT code, once with HSE06 and twice with dielectric-dependent PBE0, 5 runs (125 atoms): 281 to 481 s each on 16 vCPUs (AMD EPYC, Intel Xeon).", "r²SCAN relaxation of the glass in our DFT code, with no result: 279 s on 16 vCPUs (AMD EPYC).", "melt and quench of the insulator on the channel with PET-MAD, 10 runs (277 atoms): 566 to 2,884 s each on 16 vCPUs (AMD EPYC, Intel Xeon).", "r²SCAN relaxation of the stack in our DFT code, 10 runs (277 atoms): 284 to 769 s each on 16 vCPUs (AMD EPYC, Intel Xeon)."]}